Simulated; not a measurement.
{"formula": "La2GeI2", "space_group": "R-3m", "property": "lattice thermal conductivity", "of": {"temperature_K": 300}, "method": {"name": "the phonons' Boltzmann equation with three-phonon, four-phonon and isotope scattering, and wave-like tunnelling between branches, on forces from r²SCAN+rVV10", "program": "The DFT code, phono3py 4.13 and FourPhonon 1.3, with our own scripts for the force constants", "known_error": "In our test of r²SCAN+rVV10 near 300 K on 14 crystals of layers or chains, and none of molecules, it was typically a factor of 1.4 from the measured value, and mostly too high."}, "notes": ["The conductivity is a mean over directions, for the perfect lattice as it is at 0 K, whether or not that survives to this temperature.", "The force constants were fitted to the forces in 114 randomly displaced supercells, with Born charges found by perturbation theory with r²SCAN.", "Across weak bonds the value is the least sure: in three layered crystals, other random supercells moved it by 11 to 24%, and the ratio of the best direction to the worst by up to 37%.", "The strongest bonds set the cubic forces' share, which says little of a loosely held atom.", "The carriers' medians are weighted by the heat that each mode carries, and that of the free path needn't be the product of the other two. These medians follow whichever modes still carry the heat, so more scattering can raise them.", "The carriers' speed along a direction is only its part that way, and the figures that name no direction are of the mean.", "Branches are counted from the lowest at each wavevector.", "The phonons' mesh has 2,601 wavevectors, and a listed mode's share of the heat is that of all its equivalent wavevectors together. The modes nearest Γ also stand for the longer waves that the mesh misses, so their shares, and those of the lowest frequencies, depend on the mesh.", "Tunnelling between branches is in the conductivity, and is left out of the shares of the heat and of the medians.", "The grains' walls are taken to scatter every phonon. The values by axis within one grain include tunnelling.", "Wavevectors q are in the reciprocal axes of the conventional cell.", "The values leave out spin–orbit coupling."], "caution": "Some of these results are doubtful; see the notes after them.", "structure": {"cell": {"a": 4.47, "c": 32.493}, "sites": [["La", "6c", 0, 0, 0.3851], ["Ge", "3a", 0, 0, 0], ["I", "6c", 0, 0, 0.2183]], "relaxed_in": "r²SCAN+rVV10", "starting_structure": "a measured one from the Crystallography Open Database"}, "values": {"conductivity_W_per_m_K": 3.4, "conductivity_by_axis_W_per_m_K": {"a": 4.6, "b": 4.6, "c": 0.81}, "isotopically_pure_conductivity_W_per_m_K": 3.4, "conductivity_in_100_nm_grains_W_per_m_K": 2.3, "conductivity_by_axis_within_one_100_nm_grain_W_per_m_K": {"a": 3.2, "b": 3.2, "c": 0.47}, "frequency_below_which_heat_is_carried_in_100_nm_grains_cm-1": {"50%": 47, "90%": 125}, "percent_of_heat_by_the_lowest_three_branches_in_100_nm_grains": 67, "lattice_thermal_diffusivity_mm2_per_s": 3.1, "isochoric_heat_capacity_MJ_per_m3_K": 1.08, "heat_carriers": {"median_free_path_nm": 32, "median_speed_km_per_s": 1.5, "median_lifetime_ps": 19, "percent_of_heat_capacity_that_carries_half_the_heat": 3.1}, "heat_carriers_along_the_best_direction": {"median_speed_km_per_s": 1.3, "median_lifetime_ps": 18, "percent_of_heat_capacity_that_carries_half_the_heat": 2.3}, "heat_carriers_along_the_worst_direction": {"median_speed_km_per_s": 0.76, "median_lifetime_ps": 60, "percent_of_heat_capacity_that_carries_half_the_heat": 0.25}, "frequency_below_which_heat_is_carried_cm-1": {"50%": 38, "90%": 113}, "percent_of_heat_by_frequency_cm-1": {"0 to 20": 24, "20 to 40": 27, "40 to 60": 24, "60 to 80": 8, "80 to 100": 3, "100 to 120": 5, "120 to 140": 3, "over 140": 5}, "percent_of_heat_by_branch": {"1": 25, "2": 25, "3": 26, "4": 3, "5": 3, "6": 3, "7 to 15": 16}, "modes_that_carry_the_most_heat": [{"branch": 3, "at": "q = (1/17, 0, 0)", "equivalent_wavevectors": 6, "frequency_cm-1": 17, "speed_km_per_s": 3.4, "lifetime_ps": 83, "percent_of_heat": 3.1}, {"branch": 3, "at": "q = (1/17, 0, 1/3)", "equivalent_wavevectors": 6, "frequency_cm-1": 17, "speed_km_per_s": 3.1, "lifetime_ps": 120, "percent_of_heat": 3.0}, {"branch": 2, "at": "q = (0, 1/17, 1/3)", "equivalent_wavevectors": 6, "frequency_cm-1": 10, "speed_km_per_s": 1.8, "lifetime_ps": 200, "percent_of_heat": 1.7}, {"branch": 3, "at": "q = (0, 1/17, 1/3)", "equivalent_wavevectors": 6, "frequency_cm-1": 19, "speed_km_per_s": 3.2, "lifetime_ps": 58, "percent_of_heat": 1.5}, {"branch": 2, "at": "q = (1/17, 0, 0)", "equivalent_wavevectors": 6, "frequency_cm-1": 10, "speed_km_per_s": 2.1, "lifetime_ps": 95, "percent_of_heat": 1.3}, {"branch": 3, "at": "q = (1/17, 1/17, 1/3)", "equivalent_wavevectors": 12, "frequency_cm-1": 30, "speed_km_per_s": 3.0, "lifetime_ps": 30, "percent_of_heat": 1.1}, {"branch": 1, "at": "q = (0, 1/17, 1/3)", "equivalent_wavevectors": 6, "frequency_cm-1": 9, "speed_km_per_s": 1.4, "lifetime_ps": 160, "percent_of_heat": 0.9}, {"branch": 3, "at": "q = (0, 0, 1/3)", "equivalent_wavevectors": 2, "frequency_cm-1": 8, "speed_km_per_s": 2.3, "lifetime_ps": 230, "percent_of_heat": 0.8}], "heat_capacity_weighted_anharmonic_linewidth_percent_of_frequency": 1.1, "cubic_forces_at_classical_thermal_displacements_percent_of_harmonic": 21, "four_phonon_percent_of_heat_carrying_phonons_scattering": 11, "tunnelling_percent_of_conductivity": 2}, "ground_state": {"method": "r²SCAN+rVV10", "program": "dft", "energy_above_hull_meV_per_atom": 0, "magnetic_order": "none"}, "notes_on_the_results": {"notes": ["The conductivity would be 14% higher without four-phonon scattering, and 4% lower in the relaxation-time approximation.", "Our own correction for the longest sound waves, which phono3py's mesh samples poorly, gives 6% of the conductivity.", "By the fitted force constants, the lowest optical mode at Γ is 54 cm⁻¹, moving the atoms mostly perpendicular to c, with 81% of its kinetic energy on I and 19% on La; and the lowest mode of the waves that double the cell, at q = (0, 0, 3/2), is 14 cm⁻¹, moving the atoms mostly perpendicular to c, with 49% of its kinetic energy on La, 39% on I and 13% on Ge. Under 40 cm⁻¹ the fit can be off by tens of cm⁻¹, and can hide a weak instability. A mode can be low because its atoms are heavy, so these shares needn't show which atom is held most loosely.", "A separate calculation of its harmonic spectrum, by frozen waves, found no imaginary mode at its own wavevectors.", "The remaining notes are on the crystal's structure and ground state.", "At its size, the gap in r²SCAN+rVV10 is typically 20 to 40% too narrow, by our tests, and can be under half the real one."]}, "run_times": {"this_property": ["Drawing of randomly displaced supercells: 1 s on 4 vCPUs (AMD EPYC).", "r²SCAN+rVV10 single point, 82 runs: from 9 s (25 atoms, 8 k-points) to 18 s (30 atoms, 12 k-points) on 16 vCPUs (AMD EPYC), summing to 19 min.", "r²SCAN+rVV10 single point, 36 runs (20 atoms): from 19 s (2×2×2 k-mesh) to 37 s (12 k-points) on 4 vCPUs (AMD EPYC), summing to 17 min.", "r²SCAN DFPT permittivity and Born charges with their ground state (5 atoms, 338 k-points, further k-points of its own for the field's response): 34 s on 16 vCPUs (AMD EPYC).", "phono3py and FourPhonon, phonon Boltzmann transport with three-phonon scattering and randomly sampled four-phonon processes, after a fit of force constants to given forces (5 atoms, 2,601 three-phonon q-points): 4.8 min on 16 vCPUs (Intel Xeon).", "Together these used 7.6 vCPU-hours."]}}